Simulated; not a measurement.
{"material": "amorphous SiO₂/largely crystalline HfO₂ with an oxide layer of 75% Th and 25% B", "family": "dipole layers between amorphous silica and largely crystalline hafnia", "design": {"dopant": "B", "codopant": "Th", "share": 75}, "added_cations_1e14_per_cm2": {"B": 1.81, "Th": 5.44}, "method": "Learned potentials made this structure. NEP89 quenched the two films, and PET-MAD relaxed them, and then, with every mass set to 25 u, melted the middle of the stack at 5000 K, held it at 3200 K for 4.5 ps, cooled it to 1400 K in 9 ps and then to 100 K, and relaxed it. r²SCAN at 500 eV (PAW, Γ point, dipole correction) then relaxed it for up to 12 steps, towards 0.12 eV/Å. Atoms tagged 0 stayed where the potentials put them, and those tagged 2 moved as one body. The undoped stacks' and crystalline oxides' values were calculated beforehand in the DFT code, with the same PAW files. A threshold shift is the vacuum step of a blank, which is the same stack with a layer of HfO₂, less this stack's.", "check_against_measurements": "This method missed its check: for six elements, differences between mean shifts were 0.32 V off, where 0.25 was allowed and predicting no change gives 0.44. That supports a large change's direction, and not its size. The other quantities are unchecked. No measured shift was compared for B. No measured shift was compared for Th.", "limits": "There is no silicon channel, gate metal or fixed charge, and the layer was put at the interface by hand. The potentials have no explicit long-range electrostatics. PET-MAD's energies favour large dipoles more than r²SCAN's do, so it probably exaggerates differences between layers. The slab's free faces can set its gap. The melt's height is fixed by an assumed volume for each oxide, which the added thickness mostly repeats.", "note": "This is one small glass. Its step scatters from glass to glass by 0.6 to 1.2 V, depending on the layer, so only the mean of many is a prediction. A state's shares are as the DFT code divides it among the atoms, and another division would give other shares.", "zero_of_the_shifts": "The blank only adds HfO₂ to HfO₂, which should shift nothing, yet its vacuum step lies 0.26 ± 0.05 V from that of the stack with no layer, for an unknown cause. So the zero of these shifts is unsure by about that much, and those from the blank were mostly more negative than the measured ones.", "threshold_shift_of_all_cells_V": {"mean": -0.376, "standard_error": 0.064, "cells": 128, "mean_from_the_stack_with_no_layer": -0.111}, "r2SCAN": {"vacuum_step_hafnia_less_silica_eV": -1.301, "slab_gap_eV": 4.419, "highest_filled_state_shares": {"O": 0.95, "Si": 0.0, "Hf": 0.05, "Th": 0.0, "B": 0.0}, "lowest_empty_state_shares": {"O": 0.43, "Si": 0.02, "Hf": 0.07, "Th": 0.48, "B": 0.0}, "threshold_shift_V": 0.335, "largest_force_left_eV_per_angstrom": 0.069, "dopants": {"B": {"effective_coordination_number": 2.97, "oxygen_bond_angstrom": 1.372, "share_of_its_oxygens_on_Si": 0.33, "share_of_its_oxygens_on_Hf": 0.33}, "Th": {"effective_coordination_number": 5.24, "oxygen_bond_angstrom": 2.308, "share_of_its_oxygens_on_Si": 0.58, "share_of_its_oxygens_on_Hf": 0.38}}, "Si_O_Si_bridges": 39, "oxygens_on_one_Si": 18, "O_O_bonds": 0}, "HSE06_on_that_structure": {"vacuum_step_hafnia_less_silica_eV": -1.398, "slab_gap_eV": 5.583}, "structure_from_the_learned_potentials": {"cell_angstrom": [10.5, 10.5, 30.0], "elements": "O Si Si Si O O O Si O O O O O O O Si O O Si Si O O Si O O Si O O Si O Si O Si O Si O O O Si O O O O O Si Si O O O Si O O O O Si O O Si O O O O O Si O Si O Si Si Si O O O O Hf O O O Hf Hf O Hf O Hf Hf O O Hf O O O O Hf O O O O Hf Hf O O O Hf O O Hf O O O O Hf O Hf Hf O O Hf Hf Hf O O O O O O O O O Hf O O Hf Hf Hf Hf O O O O Hf O O O O Th B O O O O O B O O Th Th O O O Th O O O O Th O Th", "tags": "00010101100101010011101101110001011110000001000010010101011110101100010112121211111222221212111212222222112122211212121121221211112122121122211111111111111111111111111", "positions_angstrom": [[7.743, 0.365, 5.828], [9.655, 6.299, 8.447], [7.18, 1.645, 6.704], [0.882, 8.318, 14.222], [1.966, 5.513, 6.03], [2.719, 3.896, 9.965], [10.245, 7.582, 7.662], [1.934, 9.418, 10.582], [1.009, 2.355, 11.219], [6.762, 8.245, 5.634], [7.498, 1.3, 8.282], [7.773, 1.719, 12.354], [8.402, 5.485, 7.797], [9.288, 1.719, 10.162], [0.429, 5.288, 8.369], [7.382, 2.943, 13.338], [3.124, 0.401, 7.055], [3.268, 7.054, 7.793], [2.805, 8.86, 16.577], [1.854, 3.782, 11.301], [3.486, 6.105, 12.09], [9.973, 4.476, 6.077], [4.588, 6.575, 13.196], [4.282, 8.162, 13.357], [5.882, 6.712, 7.621], [1.933, 6.577, 11.968], [1.3, 9.705, 13.564], [7.203, 0.165, 10.397], [1.796, 0.036, 7.925], [5.55, 1.588, 6.504], [4.544, 6.226, 8.379], [1.734, 7.865, 11.033], [3.195, 3.532, 8.471], [8.97, 6.44, 9.927], [7.171, 2.461, 16.238], [8.728, 8.461, 16.804], [7.783, 3.745, 16.993], [1.057, 1.199, 8.819], [6.973, 10.341, 8.83], [4.412, 6.795, 5.495], [4.245, 4.676, 7.997], [9.366, 8.758, 5.643], [4.045, 2.17, 8.58], [3.002, 10.315, 11.372], [7.913, 9.271, 6.223], [8.308, 4.665, 6.399], [7.144, 5.593, 5.596], [2.264, 9.379, 8.97], [2.612, 3.484, 12.684], [2.872, 6.86, 6.215], [5.365, 10.351, 8.472], [5.179, 6.163, 9.889], [7.734, 9.245, 7.872], [4.336, 0.178, 14.112], [6.051, 6.814, 6.01], [7.843, 4.369, 12.748], [7.751, 3.126, 6.373], [7.768, 1.72, 10.726], [2.665, 10.352, 17.161], [6.495, 9.052, 14.487], [1.448, 6.908, 13.503], [1.903, 3.441, 7.459], [0.736, 4.005, 16.786], [0.908, 4.65, 6.936], [1.109, 5.234, 11.502], [4.885, 9.228, 14.418], [0.64, 10.018, 6.954], [0.274, 8.526, 6.462], [4.538, 0.976, 7.622], [0.298, 1.24, 10.237], [1.712, 7.989, 5.825], [5.743, 2.916, 13.606], [8.039, 2.535, 14.806], [2.355, 5.763, 22.684], [10.201, 2.352, 20.397], [10.328, 2.268, 22.478], [1.586, 8.276, 15.686], [2.356, 9.264, 22.687], [4.952, 2.095, 20.371], [5.098, 5.911, 20.294], [5.596, 2.577, 15.97], [9.85, 5.887, 20.329], [5.478, 7.387, 18.712], [3.821, 9.262, 24.084], [6.486, 0.519, 22.982], [7.601, 2.271, 22.685], [5.073, 5.769, 22.5], [6.486, 7.517, 22.983], [3.989, 0.158, 19.966], [5.116, 0.516, 24.457], [4.285, 8.674, 15.865], [7.931, 4.019, 24.501], [10.227, 9.391, 20.338], [6.291, 2.18, 18.928], [1.037, 3.908, 20.666], [7.598, 9.269, 22.688], [3.289, 5.467, 19.45], [3.821, 2.262, 24.084], [9.078, 2.268, 24.065], [10.37, 7.518, 24.432], [7.93, 0.52, 24.5], [10.326, 5.767, 22.477], [3.82, 5.763, 24.082], [5.073, 9.268, 22.501], [0.797, 7.473, 20.929], [2.291, 0.588, 19.019], [2.673, 7.512, 24.501], [9.007, 0.55, 20.644], [2.673, 4.013, 24.5], [5.116, 7.514, 24.458], [1.241, 0.513, 22.965], [6.012, 4.007, 20.829], [2.194, 7.276, 19.477], [1.241, 4.012, 22.963], [3.18, 4.448, 16.948], [2.673, 0.512, 24.505], [7.492, 3.94, 19.044], [9.078, 5.766, 24.065], [1.937, 4.053, 18.58], [0.771, 5.823, 18.901], [10.371, 4.014, 24.433], [9.013, 7.834, 19.918], [10.368, 0.517, 24.433], [5.116, 4.016, 24.459], [6.415, 7.429, 20.929], [5.074, 2.269, 22.502], [6.297, 0.486, 20.854], [3.781, 7.711, 20.606], [5.305, 9.085, 20.32], [0.938, 2.1, 18.545], [2.356, 2.261, 22.687], [7.576, 7.604, 18.338], [1.24, 7.514, 22.963], [9.077, 9.267, 24.065], [7.696, 0.679, 19.075], [7.6, 5.768, 22.686], [7.698, 1.098, 16.922], [8.909, 4.06, 20.62], [7.931, 7.517, 24.499], [6.486, 4.018, 22.983], [10.326, 9.267, 22.478], [2.971, 7.625, 17.641], [1.086, 0.664, 20.781], [3.646, 2.627, 14.764], [10.089, 2.072, 16.508], [5.0, 2.676, 14.739], [6.752, 9.431, 18.848], [10.163, 10.338, 16.186], [6.174, 6.438, 12.817], [1.404, 9.196, 19.173], [4.224, 5.777, 14.604], [9.475, 9.604, 17.07], [8.316, 5.786, 18.875], [9.788, 8.015, 14.205], [7.814, 7.385, 14.632], [2.496, 1.023, 13.194], [8.936, 2.379, 18.796], [5.741, 4.914, 18.554], [7.066, 3.142, 10.314], [4.721, 6.095, 16.938], [0.496, 10.238, 10.826], [3.296, 2.557, 19.339], [9.427, 10.055, 18.403], [6.912, 6.709, 16.499], [7.111, 5.342, 10.744], [0.965, 2.322, 14.697], [2.14, 4.26, 14.913]]}, "structure_after_r2SCAN": {"cell_angstrom": [10.5, 10.5, 30.0], "elements": "O Si Si Si O O O Si O O O O O O O Si O O Si Si O O Si O O Si O O Si O Si O Si O Si O O O Si O O O O O Si Si O O O Si O O O O Si O O Si O O O O O Si O Si O Si Si Si O O O O Hf O O O Hf Hf O Hf O Hf Hf O O Hf O O O O Hf O O O O Hf Hf O O O Hf O O Hf O O O O Hf O Hf Hf O O Hf Hf Hf O O O O O O O O O Hf O O Hf Hf Hf Hf O O O O Hf O O O O Th B O O O O O B O O Th Th O O O Th O O O O Th O Th", "tags": "00010101100101010011101101110001011110000001000010010101011110101100010112121211111222221212111212222222112122211212121121221211112122121122211111111111111111111111111", "positions_angstrom": [[7.743, 0.365, 5.828], [9.655, 6.299, 8.447], [7.18, 1.645, 6.704], [1.13, 8.345, 14.27], [1.966, 5.513, 6.03], [2.746, 3.924, 9.959], [10.245, 7.582, 7.662], [2.043, 9.469, 10.598], [1.01, 2.437, 11.208], [6.762, 8.245, 5.634], [7.498, 1.3, 8.282], [7.892, 1.668, 12.371], [8.402, 5.485, 7.797], [9.32, 1.666, 10.157], [0.429, 5.288, 8.369], [7.579, 2.934, 13.329], [3.124, 0.401, 7.055], [3.268, 7.054, 7.793], [3.028, 8.918, 16.582], [1.914, 3.817, 11.311], [3.672, 6.125, 12.137], [9.973, 4.476, 6.077], [4.794, 6.644, 13.203], [4.508, 8.237, 13.322], [5.882, 6.712, 7.621], [2.128, 6.619, 12.013], [1.605, 9.703, 13.606], [7.221, 0.141, 10.398], [1.796, 0.036, 7.925], [5.55, 1.588, 6.504], [4.544, 6.226, 8.379], [1.904, 7.918, 11.1], [3.195, 3.532, 8.471], [9.0, 6.454, 9.93], [7.424, 2.416, 16.225], [9.004, 8.454, 16.829], [8.02, 3.706, 16.981], [1.057, 1.199, 8.819], [6.973, 10.341, 8.83], [4.412, 6.795, 5.495], [4.245, 4.676, 7.997], [9.366, 8.758, 5.643], [4.045, 2.17, 8.58], [3.136, 10.4, 11.306], [7.913, 9.271, 6.223], [8.308, 4.665, 6.399], [7.144, 5.593, 5.596], [2.264, 9.379, 8.97], [2.738, 3.479, 12.646], [2.872, 6.86, 6.215], [5.365, 10.351, 8.472], [5.185, 6.162, 9.881], [7.734, 9.245, 7.872], [4.575, 0.269, 14.053], [6.051, 6.814, 6.01], [8.042, 4.34, 12.704], [7.751, 3.126, 6.373], [7.808, 1.684, 10.745], [2.861, 10.412, 17.15], [6.7, 9.123, 14.495], [1.699, 6.929, 13.57], [1.903, 3.441, 7.459], [1.017, 4.005, 16.788], [0.908, 4.65, 6.936], [1.255, 5.304, 11.558], [5.097, 9.315, 14.383], [0.64, 10.018, 6.954], [0.274, 8.526, 6.462], [4.538, 0.976, 7.622], [0.345, 1.259, 10.264], [1.712, 7.989, 5.825], [5.953, 2.969, 13.635], [8.265, 2.532, 14.784], [2.693, 5.773, 22.681], [10.532, 2.372, 20.388], [10.666, 2.278, 22.474], [1.79, 8.274, 15.756], [2.694, 9.274, 22.684], [5.296, 2.107, 20.364], [5.42, 5.937, 20.309], [5.84, 2.444, 15.967], [10.215, 5.882, 20.308], [5.764, 7.47, 18.727], [4.159, 9.272, 24.081], [6.824, 0.529, 22.979], [7.939, 2.281, 22.682], [5.411, 5.779, 22.497], [6.824, 7.527, 22.979], [4.355, 0.166, 19.896], [5.454, 0.526, 24.454], [4.477, 8.767, 15.822], [8.27, 4.029, 24.498], [10.548, 9.398, 20.322], [6.622, 2.203, 18.926], [1.36, 3.951, 20.664], [7.936, 9.279, 22.684], [3.643, 5.505, 19.406], [4.159, 2.272, 24.081], [9.416, 2.278, 24.062], [10.708, 7.528, 24.428], [8.268, 0.53, 24.497], [10.664, 5.777, 22.474], [4.158, 5.773, 24.079], [5.411, 9.278, 22.498], [1.127, 7.472, 20.931], [2.617, 0.623, 19.039], [3.011, 7.522, 24.497], [9.352, 0.57, 20.635], [3.011, 4.023, 24.497], [5.454, 7.524, 24.454], [1.579, 0.523, 22.962], [6.34, 4.015, 20.821], [2.539, 7.304, 19.501], [1.579, 4.022, 22.959], [3.47, 4.516, 16.926], [3.011, 0.522, 24.502], [7.823, 3.97, 19.032], [9.416, 5.776, 24.061], [2.271, 4.078, 18.564], [1.136, 5.848, 18.884], [10.71, 4.024, 24.43], [9.36, 7.829, 19.908], [10.707, 0.527, 24.43], [5.454, 4.026, 24.455], [6.767, 7.428, 20.919], [5.412, 2.279, 22.498], [6.635, 0.508, 20.854], [4.116, 7.717, 20.644], [5.642, 9.098, 20.309], [1.264, 2.127, 18.556], [2.694, 2.271, 22.683], [7.879, 7.568, 18.352], [1.578, 7.524, 22.959], [9.415, 9.277, 24.062], [8.027, 0.695, 19.073], [7.938, 5.778, 22.682], [7.999, 1.078, 16.921], [9.24, 4.069, 20.619], [8.269, 7.527, 24.496], [6.824, 4.028, 22.98], [10.664, 9.277, 22.474], [3.27, 7.714, 17.665], [1.432, 0.687, 20.787], [3.872, 2.69, 14.765], [10.391, 2.035, 16.529], [5.225, 2.659, 14.757], [7.156, 9.416, 18.902], [10.391, 10.324, 16.117], [6.357, 6.473, 12.764], [1.75, 9.223, 19.221], [4.484, 5.878, 14.633], [9.755, 9.601, 17.051], [8.736, 5.773, 18.815], [10.042, 8.057, 14.199], [8.046, 7.481, 14.627], [2.694, 1.078, 13.173], [9.263, 2.396, 18.784], [6.13, 5.032, 18.569], [7.086, 3.094, 10.352], [4.985, 6.175, 16.961], [0.611, 10.283, 10.9], [3.628, 2.582, 19.358], [9.787, 10.088, 18.376], [7.156, 6.752, 16.49], [7.145, 5.321, 10.745], [1.211, 2.34, 14.706], [2.37, 4.296, 14.92]]}, "run_times": ["melt and quench of 2 cells with the learned potential PET-MAD, 64 runs (167 atoms): 2,367 to 5,486 s each on 4 vCPUs (AMD EPYC, Intel Xeon).", "r²SCAN relaxation, 128 runs (167 atoms): 151 to 1,305 s each on 16 vCPUs (AMD EPYC, Intel Xeon).", "HSE06 single point, 4 runs (167 atoms): 779 to 1,494 s each on 16 vCPUs (AMD EPYC, Intel Xeon)."]}